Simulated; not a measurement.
{"material": "amorphous LaTaO₄ on 4H-SiC", "family": "amorphous insulators on GaN and silicon carbide", "design": {"channel": "4H-SiC", "host": "La", "guest": "Ta", "share": 0.5, "nitrogen": 0}, "what": "one periodic stack of amorphous LaTaO₄ and 4H-SiC(0001), with two interfaces", "formula": "La15Ta15C120H24O72Si120", "method": "Quenched from the melt with the learned potential PET-MAD, and partly relaxed in r²SCAN with the channel's inner planes held. The barriers use this stack's line-up, HSE06 edges for the channel, and dielectric-dependent PBE0 edges for the vibrating glass. The channel is two mirrored halves, whose backs are capped with hydrogen and face each other across a gap.", "check_against_measurements": {"summary": "Barriers for holes were compared with 18 photoemission values from three groups, mostly of simple oxides on GaN. A change of insulator within one group's values was 0.63 eV off, against 1.03 eV for predicting no change, but among the metal oxides alone it was hardly better than predicting no change. Barriers for electrons failed the same check (1.6 eV off, no better than no change), and oxynitrides, the interface's own dipole and the other properties are unchecked.", "properties": {"barrier for holes": {"bar": "missed, with an error in a change of 0.63 eV, where 0.5 was allowed and predicting no change gives 1.03", "least_change_taken_as_resolved": "0.65 eV"}}, "failed": {"barrier for electrons": "an error in a change of 1.63 eV, against a bar of 0.50 and 1.60 for predicting no change"}}, "known_limit": "Against 12 measured cases on GaN and SiC, ten of this method's conduction edges were within about 0.8 eV, as often high as low. MgO's was about 3 eV too low, and that of an oxide of Al and Ti 1.5 eV too high. So a change in the barrier for electrons between insulators was no better than predicting none.", "caveats": ["By our own rule, a cell is partly crystallised if its cations' strongest Bragg peak is over half a perfect crystal's. Glassy ones have 0.15 to 0.4 of it, and some lie between.", "The hybrid's gaps of these glasses can miss those of real films by about 2 eV either way. Silica's is 9.9 eV against a measured 8.9 (Afanas'ev and Stesmans, 2000), and MgO's barriers on GaN are 2.3 eV for holes and 0.1 for electrons, against a measured 1.2 and 2.8 (Supardan and colleagues, 2019)."], "quench_ps": 13.8, "partly_crystallised": false, "strongest_bragg_peak_of_the_cations": 0.313, "barriers_ev": {"electrons": 0.415, "holes": 2.243}, "r2scan_gap_at_one_k_point_ev": 2.642, "largest_force_left_ev_angstrom": 0.2, "structure_from_learned_potential": {"lattice_angstrom": [[9.228, 5.328, 0.0], [-9.228, 5.328, 0.0], [0.0, 0.0, 45.576]], "sites_fractional": [["Si", 0.9964, 0.5022, 0.6009], ["Si", 0.1628, 0.8343, 0.602], ["Si", 0.9957, 0.0011, 0.6005], ["Si", 0.1643, 0.3355, 0.6021], ["Si", 0.3338, 0.6703, 0.6017], ["Si", 0.325, 0.1636, 0.6013], ["Si", 0.4977, 0.502, 0.6022], ["Si", 0.6651, 0.8353, 0.6006], ["Si", 0.4979, 0.9999, 0.6008], ["Si", 0.6632, 0.3319, 0.6032], ["Si", 0.8282, 0.6663, 0.6024], ["Si", 0.8311, 0.166, 0.6006], ["C", 0.1655, 0.6689, 0.5882], ["C", 0.33, 0.9992, 0.5879], ["C", 0.1621, 0.168, 0.5872], ["C", 0.3316, 0.5018, 0.5881], ["C", 0.4989, 0.8343, 0.587], ["C", 0.4957, 0.3326, 0.5892], ["C", 0.6643, 0.6673, 0.5877], ["C", 0.8309, 0.0002, 0.5868], ["C", 0.6646, 0.1671, 0.5878], ["C", 0.8288, 0.5004, 0.5881], ["C", 0.9964, 0.8331, 0.5882], ["C", 0.9975, 0.3351, 0.588], ["Si", 0.1667, 0.6673, 0.5463], ["Si", 0.3326, 0.9996, 0.5462], ["Si", 0.1659, 0.1671, 0.546], ["Si", 0.3332, 0.5004, 0.5464], ["Si", 0.4998, 0.8333, 0.5459], ["Si", 0.4993, 0.3333, 0.5468], ["Si", 0.6663, 0.6666, 0.5462], ["Si", 0.8329, 0.9999, 0.5457], ["Si", 0.6664, 0.1669, 0.5463], ["Si", 0.8322, 0.5, 0.5465], ["Si", 0.9992, 0.833, 0.5463], ["Si", 0.9996, 0.3337, 0.5463], ["C", 0.1667, 0.5, 0.5324], ["C", 0.3333, 0.8333, 0.5324], ["C", 0.1667, 1.0, 0.5324], ["C", 0.3333, 0.3333, 0.5324], ["C", 0.5, 0.6667, 0.5324], ["C", 0.5, 0.1667, 0.5324], ["C", 0.6667, 0.5, 0.5324], ["C", 0.8333, 0.8333, 0.5324], ["C", 0.6667, 1.0, 0.5324], ["C", 0.8333, 0.3333, 0.5324], ["C", 0.0, 0.6667, 0.5324], ["C", 0.0, 0.1667, 0.5324], ["Si", 0.1667, 0.5, 0.4908], ["Si", 0.3333, 0.8333, 0.4908], ["Si", 0.1667, 1.0, 0.4908], ["Si", 0.3333, 0.3333, 0.4908], ["Si", 0.5, 0.6667, 0.4908], ["Si", 0.5, 0.1667, 0.4908], ["Si", 0.6667, 0.5, 0.4908], ["Si", 0.8333, 0.8333, 0.4908], ["Si", 0.6667, 1.0, 0.4908], ["Si", 0.8333, 0.3333, 0.4908], ["Si", 0.0, 0.6667, 0.4908], ["Si", 0.0, 0.1667, 0.4908], ["C", 0.1667, 0.6667, 0.477], ["C", 0.3333, 0.0, 0.477], ["C", 0.1667, 0.1667, 0.477], ["C", 0.3333, 0.5, 0.477], ["C", 0.5, 0.8333, 0.477], ["C", 0.5, 0.3333, 0.477], ["C", 0.6667, 0.6667, 0.477], ["C", 0.8333, 0.0, 0.477], ["C", 0.6667, 0.1667, 0.477], ["C", 0.8333, 0.5, 0.477], ["C", 0.0, 0.8333, 0.477], ["C", 0.0, 0.3333, 0.477], ["Si", 0.1667, 0.6667, 0.4355], ["Si", 0.3333, 0.0, 0.4355], ["Si", 0.1667, 0.1667, 0.4355], ["Si", 0.3333, 0.5, 0.4355], ["Si", 0.5, 0.8333, 0.4355], ["Si", 0.5, 0.3333, 0.4355], ["Si", 0.6667, 0.6667, 0.4355], ["Si", 0.8333, 0.0, 0.4355], ["Si", 0.6667, 0.1667, 0.4355], ["Si", 0.8333, 0.5, 0.4355], ["Si", 0.0, 0.8333, 0.4355], ["Si", 0.0, 0.3333, 0.4355], ["C", 1.0, 0.5, 0.4219], ["C", 0.1667, 0.8333, 0.4219], ["C", 0.0, 0.0, 0.4219], ["C", 0.1667, 0.3333, 0.4219], ["C", 0.3333, 0.6667, 0.4219], ["C", 0.3333, 0.1667, 0.4219], ["C", 0.5, 0.5, 0.4219], ["C", 0.6667, 0.8333, 0.4219], ["C", 0.5, 1.0, 0.4219], ["C", 0.6667, 0.3333, 0.4219], ["C", 0.8333, 0.6667, 0.4219], ["C", 0.8333, 0.1667, 0.4219], ["Si", 1.0, 0.5, 0.3803], ["Si", 0.1667, 0.8333, 0.3803], ["Si", 0.0, 0.0, 0.3803], ["Si", 0.1667, 0.3333, 0.3803], ["Si", 0.3333, 0.6667, 0.3803], ["Si", 0.3333, 0.1667, 0.3803], ["Si", 0.5, 0.5, 0.3803], ["Si", 0.6667, 0.8333, 0.3803], ["Si", 0.5, 1.0, 0.3803], ["Si", 0.6667, 0.3333, 0.3803], ["Si", 0.8333, 0.6667, 0.3803], ["Si", 0.8333, 0.1667, 0.3803], ["C", 0.1667, 0.6667, 0.3665], ["C", 0.3333, 0.0, 0.3665], ["C", 0.1667, 0.1667, 0.3665], ["C", 0.3333, 0.5, 0.3665], ["C", 0.5, 0.8333, 0.3665], ["C", 0.5, 0.3333, 0.3665], ["C", 0.6667, 0.6667, 0.3665], ["C", 0.8333, 0.0, 0.3665], ["C", 0.6667, 0.1667, 0.3665], ["C", 0.8333, 0.5, 0.3665], ["C", 0.0, 0.8333, 0.3665], ["C", 0.0, 0.3333, 0.3665], ["H", 0.1667, 0.6667, 0.343], ["H", 0.3333, 0.0, 0.343], ["H", 0.1667, 0.1667, 0.343], ["H", 0.3333, 0.5, 0.343], ["H", 0.5, 0.8333, 0.343], ["H", 0.5, 0.3333, 0.343], ["H", 0.6667, 0.6667, 0.343], ["H", 0.8333, 0.0, 0.343], ["H", 0.6667, 0.1667, 0.343], ["H", 0.8333, 0.5, 0.343], ["H", 0.0, 0.8333, 0.343], ["H", 0.0, 0.3333, 0.343], ["Si", 0.0009, 0.5012, 0.0011], ["Si", 0.1643, 0.8363, 0.9998], ["Si", 0.9958, 0.9975, 0.0013], ["Si", 0.169, 0.3406, 0.0007], ["Si", 0.3315, 0.671, 0.9981], ["Si", 0.3333, 0.1695, 0.9985], ["Si", 0.4991, 0.5012, 0.0013], ["Si", 0.6644, 0.8342, 0.9985], ["Si", 0.5, 0.0018, 0.9977], ["Si", 0.6636, 0.3345, 0.9993], ["Si", 0.833, 0.668, 0.0007], ["Si", 0.8389, 0.1694, 0.9999], ["C", 0.1662, 0.6701, 0.0133], ["C", 0.3336, 0.0025, 0.0123], ["C", 0.1655, 0.1678, 0.0126], ["C", 0.335, 0.5062, 0.0139], ["C", 0.4989, 0.836, 0.0126], ["C", 0.4984, 0.3336, 0.0139], ["C", 0.6667, 0.6685, 0.0135], ["C", 0.8312, 0.9998, 0.0137], ["C", 0.6679, 0.1686, 0.012], ["C", 0.8316, 0.4998, 0.013], ["C", 0.9988, 0.8337, 0.0145], ["C", 0.0008, 0.3358, 0.0146], ["Si", 0.1672, 0.6675, 0.0551], ["Si", 0.3336, 0.0004, 0.0546], ["Si", 0.1668, 0.1668, 0.0549], ["Si", 0.3338, 0.5017, 0.0553], ["Si", 0.4997, 0.8339, 0.0545], ["Si", 0.4996, 0.3329, 0.0553], ["Si", 0.6666, 0.6673, 0.0552], ["Si", 0.8325, 0.9997, 0.0552], ["Si", 0.6666, 0.1667, 0.0545], ["Si", 0.8327, 0.4996, 0.0552], ["Si", 0.9999, 0.8334, 0.0557], ["Si", 0.0001, 0.3337, 0.0556], ["C", 0.1667, 0.5, 0.0689], ["C", 0.3333, 0.8333, 0.0689], ["C", 0.1667, 1.0, 0.0689], ["C", 0.3333, 0.3333, 0.0689], ["C", 0.5, 0.6667, 0.0689], ["C", 0.5, 0.1667, 0.0689], ["C", 0.6667, 0.5, 0.0689], ["C", 0.8333, 0.8333, 0.0689], ["C", 0.6667, 1.0, 0.0689], ["C", 0.8333, 0.3333, 0.0689], ["C", 0.0, 0.6667, 0.0689], ["C", 0.0, 0.1667, 0.0689], ["Si", 0.1667, 0.5, 0.1105], ["Si", 0.3333, 0.8333, 0.1105], ["Si", 0.1667, 1.0, 0.1105], ["Si", 0.3333, 0.3333, 0.1105], ["Si", 0.5, 0.6667, 0.1105], ["Si", 0.5, 0.1667, 0.1105], ["Si", 0.6667, 0.5, 0.1105], ["Si", 0.8333, 0.8333, 0.1105], ["Si", 0.6667, 1.0, 0.1105], ["Si", 0.8333, 0.3333, 0.1105], ["Si", 0.0, 0.6667, 0.1105], ["Si", 0.0, 0.1667, 0.1105], ["C", 0.1667, 0.6667, 0.1243], ["C", 0.3333, 0.0, 0.1243], ["C", 0.1667, 0.1667, 0.1243], ["C", 0.3333, 0.5, 0.1243], ["C", 0.5, 0.8333, 0.1243], ["C", 0.5, 0.3333, 0.1243], ["C", 0.6667, 0.6667, 0.1243], ["C", 0.8333, 0.0, 0.1243], ["C", 0.6667, 0.1667, 0.1243], ["C", 0.8333, 0.5, 0.1243], ["C", 0.0, 0.8333, 0.1243], ["C", 0.0, 0.3333, 0.1243], ["Si", 0.1667, 0.6667, 0.1657], ["Si", 0.3333, 0.0, 0.1657], ["Si", 0.1667, 0.1667, 0.1657], ["Si", 0.3333, 0.5, 0.1657], ["Si", 0.5, 0.8333, 0.1657], ["Si", 0.5, 0.3333, 0.1657], ["Si", 0.6667, 0.6667, 0.1657], ["Si", 0.8333, 0.0, 0.1657], ["Si", 0.6667, 0.1667, 0.1657], ["Si", 0.8333, 0.5, 0.1657], ["Si", 0.0, 0.8333, 0.1657], ["Si", 0.0, 0.3333, 0.1657], ["C", 1.0, 0.5, 0.1794], ["C", 0.1667, 0.8333, 0.1794], ["C", 0.0, 0.0, 0.1794], ["C", 0.1667, 0.3333, 0.1794], ["C", 0.3333, 0.6667, 0.1794], ["C", 0.3333, 0.1667, 0.1794], ["C", 0.5, 0.5, 0.1794], ["C", 0.6667, 0.8333, 0.1794], ["C", 0.5, 1.0, 0.1794], ["C", 0.6667, 0.3333, 0.1794], ["C", 0.8333, 0.6667, 0.1794], ["C", 0.8333, 0.1667, 0.1794], ["Si", 1.0, 0.5, 0.221], ["Si", 0.1667, 0.8333, 0.221], ["Si", 0.0, 0.0, 0.221], ["Si", 0.1667, 0.3333, 0.221], ["Si", 0.3333, 0.6667, 0.221], ["Si", 0.3333, 0.1667, 0.221], ["Si", 0.5, 0.5, 0.221], ["Si", 0.6667, 0.8333, 0.221], ["Si", 0.5, 1.0, 0.221], ["Si", 0.6667, 0.3333, 0.221], ["Si", 0.8333, 0.6667, 0.221], ["Si", 0.8333, 0.1667, 0.221], ["C", 0.1667, 0.6667, 0.2348], ["C", 0.3333, 0.0, 0.2348], ["C", 0.1667, 0.1667, 0.2348], ["C", 0.3333, 0.5, 0.2348], ["C", 0.5, 0.8333, 0.2348], ["C", 0.5, 0.3333, 0.2348], ["C", 0.6667, 0.6667, 0.2348], ["C", 0.8333, 0.0, 0.2348], ["C", 0.6667, 0.1667, 0.2348], ["C", 0.8333, 0.5, 0.2348], ["C", 0.0, 0.8333, 0.2348], ["C", 0.0, 0.3333, 0.2348], ["H", 0.1667, 0.6667, 0.2583], ["H", 0.3333, 0.0, 0.2583], ["H", 0.1667, 0.1667, 0.2583], ["H", 0.3333, 0.5, 0.2583], ["H", 0.5, 0.8333, 0.2583], ["H", 0.5, 0.3333, 0.2583], ["H", 0.6667, 0.6667, 0.2583], ["H", 0.8333, 0.0, 0.2583], ["H", 0.6667, 0.1667, 0.2583], ["H", 0.8333, 0.5, 0.2583], ["H", 0.0, 0.8333, 0.2583], ["H", 0.0, 0.3333, 0.2583], ["O", 0.8586, 0.1731, 0.9641], ["Ta", 0.6604, 0.6628, 0.6655], ["O", 0.2661, 0.4793, 0.8387], ["O", 0.1518, 0.8428, 0.9636], ["O", 0.1673, 0.3421, 0.6376], ["O", 0.0583, 0.7111, 0.9147], ["La", 0.0727, 0.0148, 0.8648], ["Ta", 0.8633, 0.0416, 0.6674], ["O", 0.4943, 0.9873, 0.6366], ["O", 0.2201, 0.5355, 0.9075], ["O", 0.4963, 0.6834, 0.6821], ["O", 0.4144, 0.3501, 0.7917], ["O", 0.36, 0.7735, 0.8272], ["O", 0.8302, 0.0717, 0.901], ["O", 0.2627, 0.9553, 0.866], ["O", 0.8611, 0.7991, 0.9056], ["O", 0.6697, 0.8411, 0.637], ["Ta", 0.0703, 0.5452, 0.9261], ["O", 0.2, 0.1252, 0.7507], ["La", 0.2599, 0.4648, 0.6782], ["O", 0.1725, 0.3551, 0.9655], ["La", 0.8288, 0.5945, 0.8755], ["O", 0.6407, 0.4628, 0.8407], ["O", 0.8578, 0.353, 0.7485], ["O", 0.3287, 0.2602, 0.8587], ["O", 0.1749, 0.0322, 0.8126], ["O", 0.6567, 0.825, 0.9629], ["La", 0.998, 0.3509, 0.8323], ["O", 0.6331, 0.8453, 0.8465], ["O", 0.8465, 0.6799, 0.9644], ["O", 0.3105, 0.1012, 0.6924], ["O", 0.4995, 0.4933, 0.965], ["La", 0.0657, 0.1906, 0.9325], ["O", 0.4957, 0.2032, 0.9093], ["O", 0.4636, 0.6036, 0.8763], ["O", 0.1685, 0.6131, 0.6862], ["O", 0.0542, 0.0888, 0.6876], ["La", 0.7234, 0.2695, 0.6818], ["O", 0.9969, 0.518, 0.6368], ["O", 0.931, 0.7935, 0.8397], ["O", 0.6552, 0.5571, 0.6969], ["La", 0.8612, 0.7204, 0.728], ["Ta", 0.5033, 0.3507, 0.9358], ["O", 0.5487, 0.635, 0.807], ["Ta", 0.0385, 0.6499, 0.6691], ["Ta", 0.1614, 0.0143, 0.6669], ["O", 0.907, 0.4054, 0.9083], ["La", 0.8035, 0.8689, 0.8026], ["O", 0.5797, 0.1612, 0.7267], ["O", 0.8038, 0.8449, 0.685], ["O", 0.0058, 0.502, 0.965], ["O", 0.6686, 0.9948, 0.6816], ["Ta", 0.9756, 0.8282, 0.938], ["O", 0.3444, 0.182, 0.9622], ["La", 0.703, 0.1713, 0.9301], ["O", 0.1297, 0.0052, 0.9169], ["O", 0.9093, 0.2063, 0.6922], ["O", 0.3458, 0.6861, 0.6376], ["O", 0.3825, 0.8771, 0.6943], ["O", 0.9828, 0.9788, 0.9646], ["O", 0.9889, 0.0019, 0.6369], ["O", 0.8852, 0.5299, 0.6928], ["O", 0.0806, 0.5271, 0.7923], ["O", 0.9992, 0.561, 0.8491], ["O", 0.5014, 0.009, 0.9613], ["O", 0.2911, 0.1371, 0.6364], ["O", 0.339, 0.3594, 0.9158], ["La", 0.3205, 0.9564, 0.923], ["O", 0.7462, 0.0799, 0.7729], ["O", 0.6317, 0.504, 0.9132], ["O", 0.8882, 0.915, 0.7555], ["O", 0.08, 0.2359, 0.791], ["O", 0.5533, 0.0003, 0.8872], ["Ta", 0.0449, 0.5106, 0.7524], ["O", 0.8167, 0.6661, 0.6389], ["Ta", 0.2245, 0.1895, 0.7883], ["Ta", 0.4846, 0.8502, 0.666], ["O", 0.1471, 0.8344, 0.6388], ["O", 0.6613, 0.3304, 0.7908], ["O", 0.1468, 0.4339, 0.7335], ["O", 0.5088, 0.5201, 0.6383], ["O", 0.069, 0.8296, 0.6904], ["Ta", 0.2944, 0.3964, 0.8763], ["O", 0.7368, 0.1993, 0.8496], ["O", 0.8351, 0.1535, 0.6365], ["O", 0.6652, 0.3241, 0.6385], ["O", 0.764, 0.6283, 0.7798], ["Ta", 0.7293, 0.0324, 0.8658], ["O", 0.6487, 0.335, 0.9626], ["O", 0.8929, 0.0642, 0.84], ["O", 0.4523, 0.045, 0.7776], ["La", 0.4777, 0.148, 0.8551], ["Ta", 0.6157, 0.4765, 0.8012], ["La", 0.9675, 0.1535, 0.7399], ["O", 0.325, 0.6748, 0.9621], ["La", 0.4948, 0.6636, 0.931], ["O", 0.0947, 0.2722, 0.8783], ["Ta", 0.4476, 0.6699, 0.837], ["La", 0.134, 0.7606, 0.8222], ["O", 0.0777, 0.7004, 0.7453], ["Ta", 0.641, 0.1736, 0.7654], ["La", 0.3087, 0.9688, 0.7317]]}, "structure_after_r2scan": {"lattice_angstrom": [[9.228, 5.328, 0.0], [-9.228, 5.328, 0.0], [0.0, 0.0, 45.576]], "sites_fractional": [["Si", 0.0019, 0.5041, 0.6023], ["Si", 0.1663, 0.8337, 0.6017], ["Si", 0.9982, 0.9995, 0.601], ["Si", 0.1659, 0.333, 0.6024], ["Si", 0.3334, 0.6663, 0.6013], ["Si", 0.3284, 0.1635, 0.6011], ["Si", 0.4997, 0.4996, 0.6024], ["Si", 0.666, 0.8318, 0.6002], ["Si", 0.5, 0.9979, 0.6005], ["Si", 0.667, 0.331, 0.6033], ["Si", 0.8296, 0.6652, 0.6016], ["Si", 0.8329, 0.1639, 0.6018], ["C", 0.1676, 0.6682, 0.588], ["C", 0.3328, 0.9989, 0.5878], ["C", 0.164, 0.1664, 0.5874], ["C", 0.333, 0.4993, 0.5883], ["C", 0.4995, 0.8314, 0.5869], ["C", 0.4989, 0.3317, 0.5892], ["C", 0.6648, 0.665, 0.5873], ["C", 0.8326, 0.9988, 0.5873], ["C", 0.667, 0.1654, 0.5881], ["C", 0.8331, 0.4999, 0.5886], ["C", 0.999, 0.8324, 0.5883], ["C", 0.9989, 0.3344, 0.589], ["Si", 0.1668, 0.6671, 0.5463], ["Si", 0.3331, 0.9996, 0.5462], ["Si", 0.166, 0.1668, 0.5461], ["Si", 0.3334, 0.4997, 0.5465], ["Si", 0.4998, 0.8326, 0.5458], ["Si", 0.4998, 0.3331, 0.5469], ["Si", 0.666, 0.666, 0.546], ["Si", 0.8332, 0.9999, 0.5459], ["Si", 0.667, 0.1666, 0.5465], ["Si", 0.8333, 0.4998, 0.5467], ["Si", 0.9998, 0.833, 0.5464], ["Si", 0.9996, 0.3336, 0.5467], ["C", 0.1667, 0.5, 0.5324], ["C", 0.3333, 0.8333, 0.5324], ["C", 0.1667, 1.0, 0.5324], ["C", 0.3333, 0.3333, 0.5324], ["C", 0.5, 0.6667, 0.5324], ["C", 0.5, 0.1667, 0.5324], ["C", 0.6667, 0.5, 0.5324], ["C", 0.8333, 0.8333, 0.5324], ["C", 0.6667, 1.0, 0.5324], ["C", 0.8333, 0.3333, 0.5324], ["C", 0.0, 0.6667, 0.5324], ["C", 0.0, 0.1667, 0.5324], ["Si", 0.1667, 0.5, 0.4908], ["Si", 0.3333, 0.8333, 0.4908], ["Si", 0.1667, 1.0, 0.4908], ["Si", 0.3333, 0.3333, 0.4908], ["Si", 0.5, 0.6667, 0.4908], ["Si", 0.5, 0.1667, 0.4908], ["Si", 0.6667, 0.5, 0.4908], ["Si", 0.8333, 0.8333, 0.4908], ["Si", 0.6667, 1.0, 0.4908], ["Si", 0.8333, 0.3333, 0.4908], ["Si", 0.0, 0.6667, 0.4908], ["Si", 0.0, 0.1667, 0.4908], ["C", 0.1667, 0.6667, 0.477], ["C", 0.3333, 0.0, 0.477], ["C", 0.1667, 0.1667, 0.477], ["C", 0.3333, 0.5, 0.477], ["C", 0.5, 0.8333, 0.477], ["C", 0.5, 0.3333, 0.477], ["C", 0.6667, 0.6667, 0.477], ["C", 0.8333, 0.0, 0.477], ["C", 0.6667, 0.1667, 0.477], ["C", 0.8333, 0.5, 0.477], ["C", 0.0, 0.8333, 0.477], ["C", 0.0, 0.3333, 0.477], ["Si", 0.1667, 0.6667, 0.4355], ["Si", 0.3333, 0.0, 0.4355], ["Si", 0.1667, 0.1667, 0.4355], ["Si", 0.3333, 0.5, 0.4355], ["Si", 0.5, 0.8333, 0.4355], ["Si", 0.5, 0.3333, 0.4355], ["Si", 0.6667, 0.6667, 0.4355], ["Si", 0.8333, 0.0, 0.4355], ["Si", 0.6667, 0.1667, 0.4355], ["Si", 0.8333, 0.5, 0.4355], ["Si", 0.0, 0.8333, 0.4355], ["Si", 0.0, 0.3333, 0.4355], ["C", 1.0, 0.5, 0.4219], ["C", 0.1667, 0.8333, 0.4219], ["C", 0.0, 0.0, 0.4219], ["C", 0.1667, 0.3333, 0.4219], ["C", 0.3333, 0.6667, 0.4219], ["C", 0.3333, 0.1667, 0.4219], ["C", 0.5, 0.5, 0.4219], ["C", 0.6667, 0.8333, 0.4219], ["C", 0.5, 1.0, 0.4219], ["C", 0.6667, 0.3333, 0.4219], ["C", 0.8333, 0.6667, 0.4219], ["C", 0.8333, 0.1667, 0.4219], ["Si", 1.0, 0.5, 0.3803], ["Si", 0.1667, 0.8333, 0.3803], ["Si", 0.0, 0.0, 0.3803], ["Si", 0.1667, 0.3333, 0.3803], ["Si", 0.3333, 0.6667, 0.3803], ["Si", 0.3333, 0.1667, 0.3803], ["Si", 0.5, 0.5, 0.3803], ["Si", 0.6667, 0.8333, 0.3803], ["Si", 0.5, 1.0, 0.3803], ["Si", 0.6667, 0.3333, 0.3803], ["Si", 0.8333, 0.6667, 0.3803], ["Si", 0.8333, 0.1667, 0.3803], ["C", 0.1667, 0.6667, 0.3665], ["C", 0.3333, 0.0, 0.3665], ["C", 0.1667, 0.1667, 0.3665], ["C", 0.3333, 0.5, 0.3665], ["C", 0.5, 0.8333, 0.3665], ["C", 0.5, 0.3333, 0.3665], ["C", 0.6667, 0.6667, 0.3665], ["C", 0.8333, 0.0, 0.3665], ["C", 0.6667, 0.1667, 0.3665], ["C", 0.8333, 0.5, 0.3665], ["C", 0.0, 0.8333, 0.3665], ["C", 0.0, 0.3333, 0.3665], ["H", 0.1667, 0.6667, 0.343], ["H", 0.3333, 0.0, 0.343], ["H", 0.1667, 0.1667, 0.343], ["H", 0.3333, 0.5, 0.343], ["H", 0.5, 0.8333, 0.343], ["H", 0.5, 0.3333, 0.343], ["H", 0.6667, 0.6667, 0.343], ["H", 0.8333, 0.0, 0.343], ["H", 0.6667, 0.1667, 0.343], ["H", 0.8333, 0.5, 0.343], ["H", 0.0, 0.8333, 0.343], ["H", 0.0, 0.3333, 0.343], ["Si", 0.9985, 0.5006, 0.0024], ["Si", 0.1665, 0.8344, 0.0008], ["Si", 0.9956, 0.9932, 0.9996], ["Si", 0.1671, 0.3431, 0.9986], ["Si", 0.3307, 0.6695, 0.9982], ["Si", 0.3354, 0.1685, 0.9979], ["Si", 0.5021, 0.4981, 0.9999], ["Si", 0.6631, 0.8304, 0.9981], ["Si", 0.5038, 0.0012, 0.9983], ["Si", 0.6667, 0.3318, 0.0], ["Si", 0.8339, 0.6665, 0.0006], ["Si", 0.8412, 0.1661, 0.0006], ["C", 0.167, 0.6684, 0.0142], ["C", 0.3357, 0.0021, 0.0125], ["C", 0.1651, 0.1684, 0.0106], ["C", 0.3364, 0.5039, 0.0125], ["C", 0.4987, 0.8334, 0.0126], ["C", 0.5, 0.3318, 0.0137], ["C", 0.6668, 0.6662, 0.0131], ["C", 0.8316, 0.9953, 0.0135], ["C", 0.6708, 0.1669, 0.0128], ["C", 0.8306, 0.4991, 0.014], ["C", 0.0002, 0.8325, 0.0145], ["C", 0.0017, 0.3352, 0.0149], ["Si", 0.1675, 0.6674, 0.0554], ["Si", 0.3341, 0.0006, 0.0546], ["Si", 0.1662, 0.1671, 0.0541], ["Si", 0.3339, 0.501, 0.0546], ["Si", 0.4995, 0.8331, 0.0545], ["Si", 0.4998, 0.3328, 0.0551], ["Si", 0.6665, 0.6667, 0.0548], ["Si", 0.8326, 0.9984, 0.0549], ["Si", 0.6673, 0.1665, 0.0548], ["Si", 0.8322, 0.4996, 0.0554], ["Si", 0.9998, 0.8332, 0.0555], ["Si", 0.0005, 0.3334, 0.0556], ["C", 0.1667, 0.5, 0.0689], ["C", 0.3333, 0.8333, 0.0689], ["C", 0.1667, 1.0, 0.0689], ["C", 0.3333, 0.3333, 0.0689], ["C", 0.5, 0.6667, 0.0689], ["C", 0.5, 0.1667, 0.0689], ["C", 0.6667, 0.5, 0.0689], ["C", 0.8333, 0.8333, 0.0689], ["C", 0.6667, 1.0, 0.0689], ["C", 0.8333, 0.3333, 0.0689], ["C", 0.0, 0.6667, 0.0689], ["C", 0.0, 0.1667, 0.0689], ["Si", 0.1667, 0.5, 0.1105], ["Si", 0.3333, 0.8333, 0.1105], ["Si", 0.1667, 1.0, 0.1105], ["Si", 0.3333, 0.3333, 0.1105], ["Si", 0.5, 0.6667, 0.1105], ["Si", 0.5, 0.1667, 0.1105], ["Si", 0.6667, 0.5, 0.1105], ["Si", 0.8333, 0.8333, 0.1105], ["Si", 0.6667, 1.0, 0.1105], ["Si", 0.8333, 0.3333, 0.1105], ["Si", 0.0, 0.6667, 0.1105], ["Si", 0.0, 0.1667, 0.1105], ["C", 0.1667, 0.6667, 0.1243], ["C", 0.3333, 0.0, 0.1243], ["C", 0.1667, 0.1667, 0.1243], ["C", 0.3333, 0.5, 0.1243], ["C", 0.5, 0.8333, 0.1243], ["C", 0.5, 0.3333, 0.1243], ["C", 0.6667, 0.6667, 0.1243], ["C", 0.8333, 0.0, 0.1243], ["C", 0.6667, 0.1667, 0.1243], ["C", 0.8333, 0.5, 0.1243], ["C", 0.0, 0.8333, 0.1243], ["C", 0.0, 0.3333, 0.1243], ["Si", 0.1667, 0.6667, 0.1657], ["Si", 0.3333, 0.0, 0.1657], ["Si", 0.1667, 0.1667, 0.1657], ["Si", 0.3333, 0.5, 0.1657], ["Si", 0.5, 0.8333, 0.1657], ["Si", 0.5, 0.3333, 0.1657], ["Si", 0.6667, 0.6667, 0.1657], ["Si", 0.8333, 0.0, 0.1657], ["Si", 0.6667, 0.1667, 0.1657], ["Si", 0.8333, 0.5, 0.1657], ["Si", 0.0, 0.8333, 0.1657], ["Si", 0.0, 0.3333, 0.1657], ["C", 1.0, 0.5, 0.1794], ["C", 0.1667, 0.8333, 0.1794], ["C", 0.0, 0.0, 0.1794], ["C", 0.1667, 0.3333, 0.1794], ["C", 0.3333, 0.6667, 0.1794], ["C", 0.3333, 0.1667, 0.1794], ["C", 0.5, 0.5, 0.1794], ["C", 0.6667, 0.8333, 0.1794], ["C", 0.5, 1.0, 0.1794], ["C", 0.6667, 0.3333, 0.1794], ["C", 0.8333, 0.6667, 0.1794], ["C", 0.8333, 0.1667, 0.1794], ["Si", 1.0, 0.5, 0.221], ["Si", 0.1667, 0.8333, 0.221], ["Si", 0.0, 0.0, 0.221], ["Si", 0.1667, 0.3333, 0.221], ["Si", 0.3333, 0.6667, 0.221], ["Si", 0.3333, 0.1667, 0.221], ["Si", 0.5, 0.5, 0.221], ["Si", 0.6667, 0.8333, 0.221], ["Si", 0.5, 1.0, 0.221], ["Si", 0.6667, 0.3333, 0.221], ["Si", 0.8333, 0.6667, 0.221], ["Si", 0.8333, 0.1667, 0.221], ["C", 0.1667, 0.6667, 0.2348], ["C", 0.3333, 0.0, 0.2348], ["C", 0.1667, 0.1667, 0.2348], ["C", 0.3333, 0.5, 0.2348], ["C", 0.5, 0.8333, 0.2348], ["C", 0.5, 0.3333, 0.2348], ["C", 0.6667, 0.6667, 0.2348], ["C", 0.8333, 0.0, 0.2348], ["C", 0.6667, 0.1667, 0.2348], ["C", 0.8333, 0.5, 0.2348], ["C", 0.0, 0.8333, 0.2348], ["C", 0.0, 0.3333, 0.2348], ["H", 0.1667, 0.6667, 0.2583], ["H", 0.3333, 0.0, 0.2583], ["H", 0.1667, 0.1667, 0.2583], ["H", 0.3333, 0.5, 0.2583], ["H", 0.5, 0.8333, 0.2583], ["H", 0.5, 0.3333, 0.2583], ["H", 0.6667, 0.6667, 0.2583], ["H", 0.8333, 0.0, 0.2583], ["H", 0.6667, 0.1667, 0.2583], ["H", 0.8333, 0.5, 0.2583], ["H", 0.0, 0.8333, 0.2583], ["H", 0.0, 0.3333, 0.2583], ["O", 0.8662, 0.1633, 0.9653], ["Ta", 0.6708, 0.6555, 0.6657], ["O", 0.2908, 0.4523, 0.8354], ["O", 0.1589, 0.8386, 0.9645], ["O", 0.1687, 0.3349, 0.638], ["O", 0.0737, 0.6795, 0.9186], ["La", 0.1011, 0.9841, 0.8652], ["Ta", 0.8672, 0.032, 0.6684], ["O", 0.4985, 0.9797, 0.6362], ["O", 0.2685, 0.5528, 0.9085], ["O", 0.5051, 0.6748, 0.6819], ["O", 0.4556, 0.326, 0.7903], ["O", 0.3629, 0.7355, 0.8215], ["O", 0.855, 0.0483, 0.9022], ["O", 0.2926, 0.9377, 0.8732], ["O", 0.8935, 0.7738, 0.9018], ["O", 0.6658, 0.8313, 0.6369], ["Ta", 0.1154, 0.529, 0.9334], ["O", 0.2373, 0.0853, 0.7523], ["La", 0.2861, 0.4374, 0.678], ["O", 0.1652, 0.3711, 0.9628], ["La", 0.8725, 0.5714, 0.8752], ["O", 0.683, 0.4477, 0.8395], ["O", 0.893, 0.3809, 0.7371], ["O", 0.3607, 0.238, 0.8566], ["O", 0.2532, 0.0057, 0.8145], ["O", 0.6491, 0.8169, 0.9625], ["La", 0.0222, 0.3153, 0.8278], ["O", 0.6425, 0.8327, 0.8431], ["O", 0.849, 0.6761, 0.9642], ["O", 0.3325, 0.1033, 0.6914], ["O", 0.5084, 0.4868, 0.9634], ["La", 0.0829, 0.1817, 0.931], ["O", 0.5126, 0.1826, 0.9106], ["O", 0.4864, 0.5847, 0.8728], ["O", 0.1593, 0.5529, 0.6952], ["O", 0.0703, 0.0824, 0.6879], ["La", 0.7757, 0.3037, 0.6797], ["O", 0.0209, 0.5282, 0.6386], ["O", 0.9657, 0.7708, 0.8366], ["O", 0.672, 0.5474, 0.6965], ["La", 0.8892, 0.7055, 0.727], ["Ta", 0.5215, 0.3364, 0.9349], ["O", 0.5789, 0.6132, 0.8059], ["Ta", 0.1063, 0.6657, 0.6712], ["Ta", 0.1786, 0.0119, 0.6669], ["O", 0.9676, 0.368, 0.9149], ["La", 0.8297, 0.8441, 0.8036], ["O", 0.6197, 0.174, 0.7207], ["O", 0.8139, 0.8378, 0.6853], ["O", 0.9976, 0.5036, 0.9671], ["O", 0.6652, 0.9774, 0.6823], ["Ta", 0.9917, 0.8105, 0.9377], ["O", 0.3502, 0.1809, 0.9618], ["La", 0.7244, 0.1599, 0.9301], ["O", 0.143, 0.99, 0.9173], ["O", 0.9147, 0.1844, 0.6947], ["O", 0.3384, 0.675, 0.6378], ["O", 0.3404, 0.8237, 0.6865], ["O", 0.987, 0.9676, 0.963], ["O", 0.9935, 0.9981, 0.6375], ["O", 0.928, 0.5663, 0.6891], ["O", 0.0905, 0.4765, 0.7842], ["O", 0.0173, 0.5228, 0.8425], ["O", 0.5143, 0.0077, 0.9622], ["O", 0.2996, 0.1409, 0.6364], ["O", 0.3615, 0.3507, 0.914], ["La", 0.3363, 0.9313, 0.9247], ["O", 0.817, 0.1155, 0.7683], ["O", 0.6588, 0.4797, 0.9115], ["O", 0.9144, 0.8932, 0.7562], ["O", 0.1182, 0.1823, 0.7947], ["O", 0.5783, 0.9723, 0.889], ["Ta", 0.09, 0.4986, 0.7432], ["O", 0.8122, 0.6647, 0.6375], ["Ta", 0.2735, 0.1537, 0.79], ["Ta", 0.4928, 0.8391, 0.6637], ["O", 0.1614, 0.8358, 0.6388], ["O", 0.7109, 0.3287, 0.7869], ["O", 0.1826, 0.3893, 0.7333], ["O", 0.5091, 0.5124, 0.6389], ["O", 0.1027, 0.8342, 0.6921], ["Ta", 0.3243, 0.3744, 0.8732], ["O", 0.7662, 0.1778, 0.8514], ["O", 0.8378, 0.1497, 0.6381], ["O", 0.6752, 0.3261, 0.6386], ["O", 0.8079, 0.6181, 0.7804], ["Ta", 0.754, 0.0096, 0.8668], ["O", 0.6582, 0.3267, 0.9633], ["O", 0.915, 0.0315, 0.8412], ["O", 0.5125, 0.0432, 0.7708], ["La", 0.4917, 0.1066, 0.8548], ["Ta", 0.6542, 0.4635, 0.8007], ["La", 0.0176, 0.1323, 0.7397], ["O", 0.3145, 0.6685, 0.9616], ["La", 0.5057, 0.6515, 0.9288], ["O", 0.125, 0.2535, 0.8767], ["Ta", 0.4655, 0.6488, 0.8337], ["La", 0.1296, 0.7029, 0.8095], ["O", 0.1369, 0.6994, 0.7478], ["Ta", 0.6945, 0.1873, 0.7589], ["La", 0.3565, 0.9696, 0.7281]]}, "definitions": "The barrier for holes is the channel's valence edge less the insulator's, and that for electrons is the insulator's conduction edge less the channel's. By our own rule, the glass's valence edge passes over one filled level for every 20 anions, which in oxides usually puts it 0.2 to 0.7 eV under the highest, and with nitrogen can put it further. Its conduction edge passes over up to as many empty levels that are spread over fewer than ten atoms.", "run_times": ["r²SCAN and HSE06 on the channel's crystal (8 atoms): 8 s on 16 vCPUs (Intel Xeon).", "melt, quench and vibrations of the glass with PET-MAD, 6 runs (96 atoms): 707 to 2,110 s each on 4 vCPUs (AMD EPYC, Intel Xeon).", "r²SCAN relaxation of the glass in the DFT code, 6 runs (96 atoms): 249 to 568 s each on 16 vCPUs (AMD EPYC).", "levels of the glass in the DFT code, once with HSE06 and twice with dielectric-dependent PBE0, 6 runs (96 atoms): 239 to 573 s each on 16 vCPUs (AMD EPYC, Intel Xeon).", "melt and quench of the insulator on the channel with PET-MAD, 10 runs (270 atoms): 1,051 to 1,424 s each on 16 vCPUs (AMD EPYC).", "r²SCAN relaxation of the stack in the DFT code, 10 runs (366 atoms): 294 to 514 s each on 16 vCPUs (AMD EPYC, Intel Xeon)."]}